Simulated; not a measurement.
{"formula": "NaLiMn(CO3)(PO4)", "space_group": "P2_1", "property": "magnetic ground state among collinear orders", "method": {"name": "r²SCAN+U (U = 1.7 eV on Mn)", "program": "dft", "known_error": "On oxides and halides with a U in our tests, it told rightly whether a magnet has a net moment or is an antiferromagnet in 158 of 184, missed measured ordered moments by 0.3 μB on average, and gave an order to 10 of 11 that really have none. Its competing phases and elements may have used any of our builds. Put on one zero, their energies agreed within 0.13 meV per atom in nine of ten, but about one magnetic run in fifty ended in another state."}, "notes": ["The moments are spins alone, and a site's is that within a sphere whose radius is about 0.4 of its atom's shortest bond.", "A label such as O1 counts that element's sites, in the structure's order.", "In our tests on oxides, the gap in r²SCAN with a U missed measured ones by 0.5 eV on average, and was about as often too wide as too narrow."], "caution": "Some of these results are doubtful; see the notes after them.", "structure": {"cell": {"a": 5.213, "b": 6.27, "c": 8.771, "beta": 90.55}, "sites": [["Na", "2a", 0.2184, 0, 0.2635], ["Li", "2a", 0.2329, 0.4664, 0.3136], ["Mn", "2a", 0.2268, 0.7997, 0.8544], ["C", "2a", 0.2842, 0.7603, 0.5665], ["P", "2a", 0.302, 0.2978, 0.9359], ["O", "2a", 0.0752, 0.7894, 0.6486], ["O", "2a", 0.1845, 0.2986, 0.0946], ["O", "2a", 0.2148, 0.4915, 0.8413], ["O", "2a", 0.2215, 0.1037, 0.8403], ["O", "2a", 0.2662, 0.7253, 0.4266], ["O", "2a", 0.3993, 0.8028, 0.0481], ["O", "2a", 0.4934, 0.7684, 0.6438]], "relaxed_in": "r²SCAN+U (U = 1.7 eV on Mn)", "starting_structure": "a calculated one from the Materials Project"}, "values": {"magnetic_order": "ferromagnetic", "kind_of_order_is_decided_in_this_method": false, "net_moment_μB_per_formula_unit": 4.0, "magnetisation_T": 0.33, "site_moments_μB": {"Mn": 3.36, "O1": -0.03, "O2": 0.04, "O7": 0.03}, "list_of_orders": [{"order": "spins opposed in all of the Mn–Mn pairs at 4.70 Å, none at 4.93 Å and all at 7.33 Å", "energy_meV_per_magnetic_atom": -0.1}, {"order": "spins opposed in all of the Mn–Mn pairs at 4.70 Å, none at 4.93 Å and none at 7.33 Å", "energy_meV_per_magnetic_atom": -0.1}, {"order": "spins opposed in none of the Mn–Mn pairs at 4.70 Å, none at 4.93 Å and all at 7.33 Å", "energy_meV_per_magnetic_atom": 0.0}, {"order": "parallel spins", "energy_meV_per_magnetic_atom": 0}]}, "ground_state": {"method": "r²SCAN+U", "program": "dft", "energy_above_hull_meV_per_atom": 12}, "notes_on_the_results": {"notes": ["By their coarse meshes of k-points, the list's energies can be several meV off.", "The lowest orders that were compared lie within 1 meV per magnetic atom of each other, so in this method the crystal would order only below about 10 K, if at all, unless other pairs of spins couple more strongly.", "The magnetic order is undecided, since the lowest states are too close to rank with confidence. One of them has opposed spins and no net moment, and the values are for another.", "No state is clearly lower than this one, of those found from 11 collinear starts. The list's distances and energies, per Mn, are from rougher runs with fewer k-points, on the structure relaxed from parallel spins. With the full k-points, and relaxed only where that promised a gain, the best other state lies 0.1 meV per Mn lower. That is so slight that parallel spins are shown by convention. In the rougher runs, an opposed order at +1.8 meV per Mn has a gap in r²SCAN+U that is 0.26 eV wider than parallel spins'. The list leaves out further states, from +0.2 up.", "The electrons with a U may settle in several states, and this is the lowest that a search found in this cell."]}}